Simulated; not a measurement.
{"material": "amorphous Si₆₅Mg₂₂Zr₇Al₆ oxynitride with 10% N", "family": "silicate glasses and oxynitrides", "design": {"base": "Si", "second": "Zr", "second_percent": 7, "third": "Mg", "third_percent": 22, "fourth": "Al", "fourth_percent": 6, "nitrogen": 10}, "nominal_atomic_percent": {"Al": 2.25, "Mg": 8.25, "N": 6.25, "O": 56.25, "Si": 24.38, "Zr": 2.62}, "method": "One cell of this glass, which learned potentials quenched from the melt and DFT then relaxed. One cell's values scatter about the glass's. Springs kept the hot anions from pairing. So fast a quench leaves more disorder than a real glass has, and the composition may really crystallise or unmix. VASP then calculated the cells in r²SCAN+rVV10 at one k-point, without spin. A cell counts as relaxed if no force is over 0.15 eV/Å. A learned potential proposes how the ions follow a strain or a field, and directions in which it slides are pinned. That can leave one cell's modulus a fifth too high. The moduli are Voigt's averages, an upper bound. Neighbours are counted within 1.32 times the cation's usual distance to its three nearest anions, and their means are over the cations. The mean bond length averages each kind of bond's median. The formation energy is from the elements' crystals and molecules, whose runs had their own cutoff and k-meshes, with no correction. The electrons' responses are plain r²SCAN's. The spectrum is of independent electrons on a finer mesh, with the empty bands raised by HSE06's shift. Tauc's line is fitted where α is 30,000 to 200,000 per cm, and no gap is given where it ends well below the cells' lowest transitions. The index is at 633 nm, from ε∞ in a finite field, with that spectrum's dispersion.", "check_against_measurements": {"summary": "Against measurements on dense films and bulk glasses of oxides and oxynitrides, this method's mean error, and its root-mean-square error in a change, were: density 1% low and 5% (45 cases); Young's modulus 18% low and 21% (29 cases); index 1% high and 3% (34 cases); dielectric constant κ 3% low and 37% (76 cases); Tauc gap 13% low and 23% (31 cases, and 1 with no value). Over amorphous materials of all sorts, they were 1% high and 2% for 50 bond lengths, and 1% high and 13% for 53 coordination numbers. No formation energy or thermal conductivity was compared.", "properties": {"density": {"bar": "met", "least_change_taken_as_resolved": "12%"}, "Young's modulus": {"bar": "missed, with an error in a change of 21% (23% among films), against a bar of 11% and 64% for predicting no change", "least_change_taken_as_resolved": "26%"}, "refractive index": {"bar": "missed, with an error in a change of 4.1% among films, against a bar of 3.5% and 19% for predicting no change", "least_change_taken_as_resolved": "7%"}, "dielectric constant κ": {"bar": "missed, with an error in a change of 37% (45% among films), against a bar of 15% and 90% for predicting no change", "least_change_taken_as_resolved": "57%"}, "Tauc gap": {"bar": "missed, with an error in a change of 23%, against a bar of 9% and 39% for predicting no change", "least_change_taken_as_resolved": "26%"}, "mean bond length": {"bar": "missed, with an error in a change of 2.7% among films, against a bar of 2% and 22% for predicting no change", "least_change_taken_as_resolved": "4%"}, "mean coordination number": {"bar": "missed, with an error in a change of 13% (15% among films), against a bar of 10% and 69% for predicting no change", "least_change_taken_as_resolved": "17%"}}}, "atoms_in_the_cell": {"Al": 2, "Mg": 8, "N": 6, "O": 54, "Si": 24, "Zr": 2}, "density_g_per_cm3": 2.946, "youngs_modulus_gpa": 114.316, "mean_coordination": 4.222, "mean_bond_length_angstrom": 1.768, "formation_energy_ev_per_atom": -2.819, "static_dielectric_constant": 7.317, "refractive_index": 1.658, "tauc_gap_ev": 5.59, "bulk_modulus_gpa": 82.722, "shear_modulus_gpa": 45.018, "electronic_dielectric_constant": 2.706, "hse06_gap_between_levels_at_gamma_ev": 5.138, "failures": [], "structure_from_the_learned_potential": {"cubic_cell_side_angstrom": 10.513, "positions_angstrom": {"Al": [[9.104, 4.525, 5.085], [4.128, 3.378, 9.207]], "Mg": [[9.605, 1.475, 4.285], [5.541, 1.573, 1.904], [3.042, 3.224, 3.291], [10.036, 5.958, 9.357], [1.938, 5.687, 1.592], [7.02, 3.758, 6.97], [4.552, 5.721, 7.454], [1.47, 5.595, 5.88]], "N": [[3.701, 9.106, 7.667], [3.323, 6.704, 6.126], [8.316, 6.987, 2.932], [6.172, 7.093, 0.801], [8.907, 7.071, 7.993], [4.61, 9.145, 2.211]], "O": [[4.337, 8.814, 4.914], [4.412, 6.887, 9.157], [1.466, 0.042, 7.774], [9.499, 9.851, 7.499], [6.424, 2.727, 3.293], [7.885, 1.325, 5.022], [10.039, 6.013, 4.991], [9.167, 0.614, 0.706], [6.52, 5.614, 7.286], [0.054, 5.68, 2.556], [6.282, 8.117, 7.777], [0.523, 8.386, 9.045], [6.991, 4.809, 1.965], [0.9, 6.553, 0.161], [3.792, 5.834, 1.172], [2.287, 5.019, 4.202], [5.935, 6.377, 3.824], [8.518, 5.804, 0.301], [5.431, 0.618, 3.916], [2.566, 7.34, 2.862], [2.157, 9.84, 3.127], [7.663, 7.344, 5.654], [9.797, 3.966, 9.245], [0.248, 0.274, 5.374], [4.086, 3.783, 7.428], [9.516, 3.351, 1.582], [8.625, 8.883, 9.858], [3.665, 1.8, 1.604], [3.047, 0.418, 9.763], [7.298, 0.443, 9.297], [8.953, 3.933, 6.697], [3.684, 1.216, 7.232], [0.901, 4.494, 7.316], [3.158, 2.511, 5.055], [4.692, 4.385, 3.566], [7.407, 4.499, 4.692], [6.87, 2.262, 0.594], [6.727, 8.936, 3.867], [0.038, 8.28, 3.835], [0.159, 9.069, 1.068], [5.066, 1.923, 9.241], [1.193, 1.099, 0.866], [10.077, 3.428, 4.053], [6.946, 9.815, 1.177], [5.21, 4.643, 9.838], [2.537, 8.599, 0.585], [7.424, 3.038, 8.788], [10.397, 0.223, 3.048], [5.7, 2.445, 5.938], [2.632, 2.985, 9.971], [10.301, 1.932, 7.415], [5.154, 9.195, 9.99], [1.834, 8.946, 5.518], [1.565, 3.717, 2.08]], "Si": [[2.651, 1.614, 0.333], [4.922, 8.382, 8.617], [0.917, 9.627, 4.243], [7.398, 6.99, 7.24], [5.236, 9.52, 3.782], [4.029, 2.502, 6.341], [1.05, 8.149, 0.059], [5.714, 8.754, 0.932], [3.236, 8.404, 6.124], [9.927, 6.831, 3.565], [6.595, 1.869, 9.526], [6.44, 1.748, 4.619], [0.124, 0.397, 7.027], [10.204, 3.539, 7.7], [0.09, 3.992, 2.583], [3.009, 0.109, 8.182], [9.48, 8.559, 8.495], [8.039, 10.204, 0.008], [4.876, 6.053, 0.062], [7.154, 7.407, 4.148], [0.045, 0.141, 1.434], [6.314, 4.457, 3.463], [2.922, 8.764, 2.171], [7.548, 6.324, 1.51]], "Zr": [[3.765, 6.222, 4.076], [8.278, 3.763, 0.15]]}}, "structure_relaxed_by_dft": {"cubic_cell_side_angstrom": 10.498, "positions_angstrom": {"Al": [[9.103, 4.518, 5.085], [4.13, 3.381, 9.202]], "Mg": [[9.577, 1.474, 4.282], [5.538, 1.591, 1.899], [3.041, 3.231, 3.286], [10.03, 5.948, 9.359], [1.94, 5.675, 1.611], [7.018, 3.746, 6.949], [4.546, 5.712, 7.439], [1.49, 5.566, 5.853]], "N": [[3.687, 9.086, 7.667], [3.328, 6.689, 6.106], [8.312, 6.987, 2.926], [6.169, 7.088, 0.798], [8.897, 7.042, 7.98], [4.6, 9.131, 2.215]], "O": [[4.332, 8.797, 4.909], [4.407, 6.863, 9.154], [1.46, 0.048, 7.766], [9.476, 9.828, 7.494], [6.422, 2.724, 3.284], [7.867, 1.336, 5.045], [10.037, 6.002, 4.983], [9.16, 0.613, 0.686], [6.506, 5.596, 7.264], [0.046, 5.662, 2.547], [6.268, 8.099, 7.762], [0.525, 8.37, 9.035], [6.976, 4.805, 1.953], [0.917, 6.535, 0.169], [3.798, 5.829, 1.202], [2.287, 5.033, 4.146], [5.94, 6.371, 3.811], [8.521, 5.797, 0.304], [5.408, 0.629, 3.921], [2.537, 7.342, 2.852], [2.159, 9.849, 3.125], [7.657, 7.338, 5.646], [9.785, 3.964, 9.236], [0.239, 0.275, 5.372], [4.07, 3.782, 7.428], [9.491, 3.329, 1.584], [8.609, 8.852, 9.85], [3.665, 1.81, 1.603], [3.039, 0.429, 9.75], [7.286, 0.431, 9.272], [8.946, 3.932, 6.694], [3.693, 1.196, 7.205], [0.922, 4.456, 7.286], [3.119, 2.522, 5.055], [4.691, 4.379, 3.585], [7.411, 4.495, 4.682], [6.854, 2.248, 0.585], [6.716, 8.938, 3.861], [0.04, 8.274, 3.831], [0.167, 9.051, 1.075], [5.051, 1.918, 9.219], [1.191, 1.1, 0.865], [10.069, 3.417, 4.053], [6.94, 9.805, 1.181], [5.224, 4.624, 9.855], [2.545, 8.601, 0.574], [7.41, 3.029, 8.76], [10.377, 0.226, 3.046], [5.673, 2.465, 5.923], [2.627, 2.998, 9.956], [10.261, 1.918, 7.429], [5.141, 9.186, 9.977], [1.834, 8.944, 5.511], [1.562, 3.696, 2.065]], "Si": [[2.644, 1.627, 0.334], [4.911, 8.363, 8.608], [0.914, 9.624, 4.241], [7.389, 6.972, 7.229], [5.222, 9.515, 3.779], [4.005, 2.507, 6.337], [1.058, 8.133, 0.061], [5.704, 8.747, 0.933], [3.229, 8.387, 6.12], [9.921, 6.823, 3.559], [6.582, 1.858, 9.497], [6.423, 1.754, 4.619], [0.111, 0.392, 7.026], [10.194, 3.528, 7.694], [0.087, 3.974, 2.576], [3.004, 0.108, 8.171], [9.463, 8.53, 8.482], [8.028, 10.184, 0.001], [4.881, 6.04, 0.081], [7.156, 7.411, 4.139], [0.043, 0.141, 1.43], [6.312, 4.454, 3.457], [2.911, 8.764, 2.166], [7.546, 6.322, 1.507]], "Zr": [[3.774, 6.233, 4.05], [8.259, 3.757, 0.145]]}}, "run_times": ["melt and quench on the learned potential PET-MAD-S 1.6 (with VASP's single points, to correct its pressure), 6 runs (96 to 103 atoms): 2,855 to 6,900 s each on 4 vCPUs (AMD EPYC, Intel Xeon).", "r²SCAN+rVV10 relaxation in VASP, 6 runs (96 to 103 atoms): 318 to 380 s each on 16 vCPUs (AMD EPYC).", "r²SCAN response to a field in VASP, 4 runs (96 to 103 atoms): 1,033 to 1,740 s each on 16 vCPUs (AMD EPYC).", "r²SCAN+rVV10 force constants in VASP, 4 runs (96 to 103 atoms): 337 to 654 s each on 16 vCPUs (AMD EPYC, Intel Xeon).", "r²SCAN+rVV10 elastic constants in VASP, 6 runs (96 to 103 atoms): 648 to 1,016 s each on 16 vCPUs (AMD EPYC, Intel Xeon).", "HSE06 levels in VASP, 4 runs (96 to 103 atoms): 118 to 152 s each on 16 vCPUs (AMD EPYC).", "r²SCAN optical spectrum in VASP, 4 runs (96 to 103 atoms): 526 to 748 s each on 16 vCPUs (AMD EPYC)."]}